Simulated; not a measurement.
{"formula": "SrO", "space_group": "Fm-3m", "property": "phonon spectrum", "method": {"name": "harmonic phonons by finite displacements in r²SCAN", "program": "The DFT code for the forces and phonopy 4.13 for the interpolation, with our own scripts for the force constants and sums", "known_error": "In our tests of r²SCAN on insulators without moments, the highest optical frequency at Γ, without any longitudinal shift, was typically 1.3% from the measured one (91 crystals) and the entropy at 298 K 1.2% (62), with nine in ten within about 6 and 4%, but one soft polar mode was 30% too low."}, "notes": ["The force constants are from frozen waves at 19 distinct wavevectors, on a superlattice that is at least 20 Å across.", "The LO–TO splitting is from Born charges and ε∞ found by perturbation theory with r²SCAN.", "The optical frequencies at Γ are without the shift of the longitudinal modes.", "The sums over the modes are given whether or not the crystal survives to each temperature, and leave out anharmonicity and thermal expansion.", "An instability between the calculated wavevectors could be missed, as could a weak one to a uniform strain.", "The Debye temperature is that of a Debye spectrum with the same mean frequency, and can lie far from the usual one, which rests on the sound waves.", "The dispersion's lines are in the reciprocal axes of the conventional cell, and run from Γ up to the wave that doubles the primitive cell. A point with * is interpolated, which is least sure for the lowest branches, and can make a real mode imaginary. At ζ = 0 the longitudinal modes have their shift for that direction.", "The remaining notes are on the crystal's structure and ground state.", "The gap in r²SCAN is typically 20 to 30% too narrow, by our tests."], "caution": "The crystal's structure or ground state is in some doubt; see the notes after the results.", "structure": {"cell": {"a": 5.16}, "sites": [["Sr", "4a", 0, 0, 0], ["O", "4b", 0.5, 0.5, 0.5]], "relaxed_in": "r²SCAN", "starting_structure": "a measured one from the Crystallography Open Database"}, "values": {"has_imaginary_modes": false, "highest_frequency_cm-1": 470, "optical_frequencies_at_gamma_cm-1": [214, 214, 214], "highest_longitudinal_frequency_at_gamma_cm-1": 470, "frequencies_at_zone_boundary_cm-1": {"L": [107, 107, 230, 276, 276, 433], "X": [125, 125, 190, 242, 242, 318]}, "dispersion_cm-1": {"(ζ, 0, 0)": {"ζ = 0": [0, 0, 0, 214, 214, 470], "ζ = 1/4": [51, 51, 92, 221, 221, 457], "ζ = 1/2": [92, 92, 156, 234, 234, 416], "ζ = 3/4": [117, 117, 184, 241, 241, 355], "ζ = 1": [125, 125, 190, 242, 242, 318]}, "(ζ, ζ, 0)": {"ζ = 0": [0, 0, 0, 214, 214, 470], "ζ = 1/4": [70, 75, 123, 230, 241, 455], "ζ = 1/2": [106, 139, 189, 265, 272, 410], "ζ = 3/4": [123, 168, 178, 260, 302, 327], "ζ = 1": [125, 125, 190, 242, 242, 318]}, "(ζ, ζ, ζ)": {"ζ = 0": [0, 0, 0, 214, 214, 470], "ζ = 1/8*": [47, 47, 80, 223, 223, 463], "ζ = 1/4": [81, 81, 153, 247, 247, 455], "ζ = 3/8*": [101, 101, 208, 267, 267, 442], "ζ = 1/2": [107, 107, 230, 276, 276, 433]}}, "density_of_states": {"bin_width_cm-1": 25, "percent_of_modes": [0, 0, 2, 5, 15, 10, 5, 10, 4, 7, 18, 8, 1, 2, 3, 3, 3, 3, 1]}, "mean_frequency_cm-1": 223, "mean_frequency_by_element_cm-1": {"Sr": 145, "O": 300}, "debye_temperature_of_the_mean_frequency_K": 427, "widest_gap_cm-1": 0, "zero_point_energy_meV_per_atom": 41.4, "vibrational_free_energy_meV_per_atom": {"50 K": 41, "100 K": 39, "200 K": 25, "298 K": 2, "600 K": -112, "1000 K": -321}, "vibrational_entropy_J_per_K_mol_atoms": {"50 K": 1.8, "100 K": 7.4, "200 K": 18.8, "298 K": 27.2, "600 K": 43.7, "1000 K": 56.2}, "isochoric_heat_capacity_J_per_K_mol_atoms": {"50 K": 4.5, "100 K": 12.3, "200 K": 19.9, "298 K": 22.4, "600 K": 24.3, "1000 K": 24.7}, "isochoric_specific_heat_at_298_K_J_per_g_K": 0.432, "mean_on_site_force_constant_N_per_m": {"Sr": 123, "O": 90}, "rms_displacement_along_one_axis_at_298_K_Å": {"Sr": 0.077, "O": 0.087}, "rms_displacement_along_one_axis_at_0_K_Å": {"Sr": 0.039, "O": 0.061}}, "measured": ["The measured heat capacity is 22.7 J/(K·mol of atoms), at 300 K (quoted by Nath et al., arXiv:1603.06924, 2016).", "The measured standard entropy is 27.75 J/(K·mol of atoms), at 298 K (assessed by Robie and Hemingway, U.S. Geological Survey Bulletin 2131, 1995).", "The measured highest zone-centre phonon that isn't an LO mode is 224 cm⁻¹ (quoted by Rakesh Roshan et al., arXiv:2110.13857, 2021).", "A measured heat capacity is at constant pressure, and so tends to lie above one at constant volume. It also includes any share of the spins and of the conduction electrons.", "A measured entropy includes any share of the spins and of the conduction electrons, and what expansion adds, which a value at a fixed volume leaves out.", "A measured frequency includes anharmonicity, which a harmonic one leaves out, and a mode that the measurement doesn't see can lie higher.", "Measured: Debye temperature 438.1 K (rock salt, 298 K, from elastic constants, Hill average of single-crystal elastic constants, ultrasonic pulse).", "Measured: Debye temperature 438.5 K (rock salt, 296 K, from elastic constants, Hill average of single-crystal elastic constants, ultrasonic pulse).", "Measured: heat capacity 45.41 J/(mol K), or 22.7 J/(K·mol of atoms) (298.15 K).", "Measured: heat capacity 44.8 J/(mol K) (298.15 K).", "Measured: heat capacity 45 J/(mol K) (298.15 K, evaluated compilation).", "Measured: highest zone-centre phonon 227 cm⁻¹ (infrared dielectric response).", "Measured: highest zone-centre phonon 224.2 cm⁻¹ (TO mode).", "Measured: standard entropy 54.4 J/(mol K) (298 K).", "Measured: standard entropy 54.4 J/(mol K), or 27.2 J/(K·mol of atoms) (298 K).", "Measured: zone-centre LO phonon 487 cm⁻¹ (approximate, from high-frequency cut-off, second-order Raman).", "Measured: zone-centre LO phonon 487 cm⁻¹ (cubic).", "Measured: zone-centre LO phonon 14.47 THz (rock salt, 300 K, inelastic neutron scattering)."], "ground_state": {"method": "r²SCAN", "program": "dft", "energy_above_hull_meV_per_atom": 0, "magnetic_order": "none"}, "notes_on_the_results": {"notes": ["The zone's boundary is listed only where a wave doubles the cell. The softest mode there has 100% of its kinetic energy on Sr, and moves the atoms mostly across the wavevector. Sr moves furthest.", "The spectrum has no gap wider than 6 cm⁻¹.", "The remaining notes are on the crystal's structure and ground state.", "Learned potentials relaxed some other structures of this formula and put them higher, and DFT didn't calculate them, so one may still be lower."]}, "run_times": {"this_property": ["r²SCAN single point, 29 runs: from 1 s (2 atoms, 8×8×8 k-mesh) to 42 s (16 atoms, 64 k-points) on 4 vCPUs, summing to 7.9 min.", "r²SCAN DFPT permittivity and Born charges with their ground state (2 atoms, 7×7×7 k-mesh, 8×8×8 k-mesh for the field's response in a reduced basis): 13 s on 4 vCPUs (Intel Xeon).", "phonopy, phonon spectrum and thermal properties from given force constants (2 atoms): 6 s on 4 vCPUs (AMD EPYC).", "phonopy, phonon density of states from given force constants (2 atoms): 6 s on 4 vCPUs (AMD EPYC).", "phonopy, phonon dispersion from given force constants (2 atoms): 5 s on 4 vCPUs (AMD EPYC).", "Together these used 34 vCPU-minutes."]}}